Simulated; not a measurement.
{"formula": "SnSe2", "space_group": "P-3m1", "property": "Seebeck coefficient against doping and temperature", "of": {"carriers": "holes"}, "method": {"name": "Boltzmann equation at a constant relaxation time, on HSE06's bands with spin–orbit coupling, as our own script fitted them to its levels and r²SCAN's", "program": "The DFT code and BoltzTraP2 26.3.1", "known_error": "In our tests on 16 doped crystals with gaps under 1 eV in r²SCAN, it missed 66 measured coefficients by 20 μV/K in the median, and nine in ten by under 70."}, "notes": ["BoltzTraP2 interpolated the bands from 475 k-points that symmetry leaves distinct, and misses further points near the edges by about 1 meV.", "Each mass is that of one parabolic band with as many holes and the same conductivity or Seebeck coefficient. Those are of the holes alone, and count the undoped crystal's own among them.", "The values without an axis are for grains of all orientations side by side.", "While one sign of carrier conducts, the coefficient depends on how the relaxation time changes with energy, and not on its length. The second set of values has scattering in proportion to the density of states, which in doped crystals missed measurements by more, nearly always falling short, and sometimes had the wrong sign.", "Doping only moves the Fermi level in the static crystal's bands, which is crude at 10²¹ per cm³. Phonon drag and polarons are left out, and whether the crystal can be so doped or so heated isn't calculated."], "caution": "Some of these results are doubtful; see the notes after them.", "structure": {"cell": {"a": 3.825, "c": 6.233}, "sites": [["Sn", "1a", 0, 0, 0], ["Se", "2d", "1/3", "2/3", 0.2529]], "relaxed_in": "r²SCAN+rVV10", "starting_structure": "a measured one from the Crystallography Open Database"}, "values": {"net_doping_per_cm3": [1e+18, 1e+19, 1e+20, 1e+21], "seebeck_coefficient_microvolt_per_K": {"300 K": [621, 423, 234, 79], "600 K": [715, 517, 321, 140], "900 K": [646, 575, 379, 194]}, "seebeck_coefficient_with_scattering_by_density_of_states_microvolt_per_K": {"300 K": [544, 347, 164, 45], "600 K": [651, 453, 259, 92], "900 K": [332, 507, 316, 136]}, "seebeck_coefficient_by_axis_microvolt_per_K": {"a": {"300 K": [616, 419, 231, 85], "600 K": [718, 520, 324, 145], "900 K": [623, 578, 382, 197]}, "c": {"300 K": [629, 431, 239, 68], "600 K": [709, 511, 314, 131], "900 K": [696, 569, 372, 188]}}, "conductivity_over_relaxation_time_1e18_per_ohm_m_s": {"300 K": [0.04, 0.4, 3.8, 29], "600 K": [0.03, 0.3, 3.0, 25], "900 K": [0.028, 0.25, 2.5, 22]}, "conductivity_over_relaxation_time_by_axis_1e18_per_ohm_m_s": {"a": {"300 K": [0.039, 0.39, 3.7, 29], "600 K": [0.03, 0.3, 2.9, 25], "900 K": [0.028, 0.25, 2.5, 23]}, "c": {"300 K": [0.041, 0.41, 4.0, 30], "600 K": [0.031, 0.31, 3.0, 25], "900 K": [0.027, 0.25, 2.5, 22]}}, "undoped_seebeck_coefficient_microvolt_per_K": {"600 K": -465, "900 K": -361}, "undoped_seebeck_coefficient_with_scattering_by_density_of_states_microvolt_per_K": {"600 K": -872, "900 K": -635}, "undoped_seebeck_coefficient_by_axis_microvolt_per_K": {"a": {"600 K": -562, "900 K": -430}, "c": {"600 K": -158, "900 K": -118}}, "undoped_conductivity_over_relaxation_time_1e18_per_ohm_m_s": {"600 K": 0.00019, "900 K": 0.016}, "undoped_conductivity_over_relaxation_time_by_axis_1e18_per_ohm_m_s": {"a": {"600 K": 0.00021, "900 K": 0.019}, "c": {"600 K": 0.00013, "900 K": 0.011}}, "undoped_carriers_of_each_sign_per_cm3": {"600 K": 1800000000000000.0, "900 K": 1.7e+17}, "fermi_level_below_the_valence_band_top_eV": {"300 K": [-0.12, -0.06, 0.0, 0.11], "600 K": [-0.31, -0.19, -0.07, 0.08], "900 K": [-0.52, -0.34, -0.16, 0.04]}, "conductivity_mass_in_electron_masses": {"300 K": [0.71, 0.71, 0.74, 0.96], "600 K": [0.93, 0.93, 0.95, 1.1], "900 K": [1.1, 1.1, 1.1, 1.3]}, "seebeck_mass_in_electron_masses": {"300 K": [2.7, 2.7, 2.8, 2.7], "600 K": [2.8, 2.8, 2.8, 2.8], "900 K": [2.9, 2.9, 2.9, 3.0]}, "highest_power_factor_over_relaxation_time_1e10_W_per_m_K2_s": {"300 K": 25, "600 K": 51, "900 K": 84}, "doping_at_that_power_factor_per_cm3": {"300 K": 3e+20, "600 K": 7e+20, "900 K": 1e+21}, "seebeck_coefficient_at_that_power_factor_microvolt_per_K": {"300 K": 150, "600 K": 165, "900 K": 194}, "gap_of_these_bands_eV": 1.21}, "ground_state": {"method": "r²SCAN+rVV10", "program": "dft", "energy_above_hull_meV_per_atom": 0, "magnetic_order": "none"}, "notes_on_the_results": {"notes": ["The bands are r²SCAN's, corrected by a fit to HSE06's own levels at 76 k-points. Near the edges the fit misses a point that is left out of it by about 7 meV, on average.", "The bands have a gap of 1.21 eV, against a gap of 0.86 eV in r²SCAN with spin–orbit coupling.", "Within 0.3 eV of their top, the valence bands have maxima at a point near k = (0.16, 0, 0.07) (6 valleys), at A (one valley, 0.06 eV lower), at a point near k = (0.11, 0, 0.07) (6 valleys, 0.24 eV lower) and at Γ (one valley, 0.25 eV lower). Here k is in the reciprocal axes of the conventional cell. Valleys with a barrier of under 15 meV between them count as one.", "The undoped crystal's own electrons and holes change the coefficient by 10 μV/K or more up to 10¹⁸ per cm³ at 900 K, and the second set's often at heavier doping and lower temperature too. Those values hang on the gap, and on giving electrons and holes the same relaxation time.", "The undoped values hang on the gap, and the coefficient above all on the assumption that electrons and holes have the same relaxation time. At 600 K they hold only for a perfect crystal, since a real one's defects can outnumber so few carriers. At 600 K the coefficient can be tens of μV/K off, since the sums count no state over 18 kT from the Fermi level. At 300 K the gap is too wide for the sums to give them.", "The highest power factor is sought among the dopings of 10¹⁷ to 10²¹ per cm³ that give the coefficient the carriers' own sign, and leave the Fermi level within 0.5 eV of the gap. At 900 K it is still rising at one of those limits.", "The remaining notes are on the crystal's structure and ground state.", "At its size, the gap in r²SCAN+rVV10 is typically 20 to 40% too narrow, by our tests, and can be under half the real one."]}, "run_times": {"this_property": ["r²SCAN single point, 2 runs (3 atoms): 3 s (144 k-points) and 3 s (576 k-points) on 4 vCPUs (AMD EPYC).", "r²SCAN single point with band energies, 3 runs (3 atoms, 320 k-points): from 4 s (bands at 59 k-points) to 10 s (bands at 192 k-points) on 4 vCPUs, summing to 19 s.", "r²SCAN+SOC single point with band energies, 4 runs (3 atoms, 288 k-points): from 12 s (bands at 24 k-points) to 20 s (bands at 64 k-points) on 4 vCPUs, summing to 69 s.", "r²SCAN+SOC single point with band energies, 2 runs (3 atoms, 288 k-points): 15 s (bands at 187 k-points) and 23 s (bands at 215 k-points) on 16 vCPUs (AMD EPYC).", "Gaussian-process model of a hybrid's correction to the bands, 4 runs: 1 to 2 s each on 4 vCPUs (AMD EPYC), summing to 6 s.", "HSE06+SOC single point with band energies, 3 runs (3 atoms, 144 k-points, light settings): from 3.1 min to 6.6 min (both of those: bands at 16 k-points) on 16 vCPUs (AMD EPYC), summing to 13 min.", "BoltzTraP2, band interpolation and Boltzmann transport (3 atoms, 6 bands, 475 irreducible k-points): 8 s on 4 vCPUs (AMD EPYC).", "BoltzTraP2, band interpolation and search for valleys (3 atoms, 6 bands, 475 irreducible k-points): 5 s on 4 vCPUs (AMD EPYC).", "Together these used 3.9 vCPU-hours."]}}